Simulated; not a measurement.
{"formula": "Sn5AsTe4", "space_group": "I4", "property": "electric field gradients and quadrupole couplings", "method": {"name": "r²SCAN+rVV10", "program": "dft", "known_error": "In our tests on 74 crystals, 83 quadrupole couplings of various elements lay typically 10% from the measured ones, and within 25% four times in five, though small ones can be far off."}, "notes": ["The gradients are for atoms at rest. Vzz is the tensor's principal value of largest size. A coupling is the size of eQVzz/h, for the isotope's tabulated quadrupole moment Q (Stone, IAEA, INDC(NDS)-0833, 2021). A site's number counts its element's sites in the structure's order.", "Spin–orbit coupling is left out, which can move the gradients at and beside Sn and Te. In our tests it moved some heavy elements' by next to nothing, and Bi's in Bi₂Se₃ by over half."], "caution": "Some of these results are doubtful; see the notes after them.", "structure": {"cell": {"a": 9.792, "c": 6.248}, "sites": [["Sn", "2a", 0, 0, 0], ["Sn", "8c", 0.0955, 0.2787, 0.4648], ["As", "2a", 0, 0, 0.4471], ["Te", "8c", 0.0956, 0.3016, 0.9515]], "relaxed_in": "r²SCAN+rVV10", "starting_structure": "a calculated one from the Alexandria database"}, "values": {"sites": {"Sn1": {"Vzz_1e21_V_per_m2": -9.66, "asymmetry": 0.0}, "Sn2": {"Vzz_1e21_V_per_m2": -2.72, "asymmetry": 0.03}, "As": {"Vzz_1e21_V_per_m2": -2.6, "asymmetry": 0.0, "Vzz_axis": "along c (towards a neighbouring Sn)", "isotope": "75As", "quadrupole_coupling_size_MHz": 19.6, "highest_NQR_line_MHz": 9.78}, "Te": {"Vzz_1e21_V_per_m2": -4.89, "asymmetry": 0.44}}}, "ground_state": {"method": "r²SCAN+rVV10", "program": "dft", "energy_above_hull_meV_per_atom": 26, "magnetic_order": "none"}, "notes_on_the_results": {"notes": ["By Löwdin's projections, As's p orbital along the axis of Vzz holds 1.25 electrons, and the two across it 1.20 each on average. These counts move charge from anions to cations, so they compare only between sites with like neighbours, and to about 0.03 electron. In our tests an imbalance of under 0.2 electron followed the gradient poorly.", "At Sn1, Sn2 and Te, a coarser mesh of k-points may change the gradient by up to a quarter, or by 0.04 × 10²¹ V/m² where it is small."]}, "run_times": {"this_property": ["r²SCAN+rVV10 single point with electric field gradients, 2 runs (10 atoms): 32 s (640 k-points) and 35 s (1,296 k-points) on 16 vCPUs (Intel Xeon).", "r²SCAN+rVV10 single point (10 atoms, 320 k-points): 30 s on 16 vCPUs (Intel Xeon).", "Together these used 26 vCPU-minutes."]}}